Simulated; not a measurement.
{"formula": "Na2ErWO4(PO4)", "space_group": "Ibca", "property": "Bader charges", "method": {"name": "r²SCAN, with Bader's analysis of the density", "program": "our DFT code", "known_error": "In our tests on ten compounds of lanthanides with 4f in the core, our DFT code's charge on the lanthanide was 0.03 to 0.08 e higher than VASP's, and no other element's differed by more."}, "notes": ["Sites are numbered by element in the order of the structure's list, and are given only where an element's atoms differ by 0.05 e or more.", "A Bader charge is not an oxidation state: in a salt it's usually smaller, and in an alloy it also counts how the atoms share the space.", "Our own script averages the atoms' charges, and gives any maximum of the density on a bond between two like atoms of a non-metal or metalloid to those atoms.", "The values leave out spin–orbit coupling.", "The remaining notes are on the crystal's structure and ground state.", "Er is calculated as trivalent, with its 4f electrons held in the core, so their moment and levels are left out. Its PAW file is pslibrary's, regenerated with an added f projector that was set by agreement with VASP.", "The gap in r²SCAN is usually too narrow, but the 4f levels that are left out, above all Pr's and Tb's, can really lie inside a wide gap, and make the real one narrower still.", "The ground state's values with spin–orbit coupling are our DFT code's without it, plus the changes that VASP finds in r²SCAN, since our DFT code can't add it with our PAW files that hold 4f electrons in the core."], "values": {"mean_charges_e": {"Na": 0.91, "Er": 2.29, "W": 2.94, "P": 3.88, "O": -1.37}, "charges_of_unlike_sites_e": {"O1": -1.14, "O2": -1.57, "O3": -1.18, "O4": -1.58}, "mean_basin_volumes_Å3": {"Na": 9.8, "Er": 11.9, "W": 11.7, "P": 2.7, "O": 17.1}}, "structure": {"cell": {"a": 6.818, "b": 12.01, "c": 17.979}, "sites": [["Na", "16f", 0.0056, 0.055, 0.1543], ["Er", "8d", 0.25, 0.321, 0], ["W", "8e", 0, 0.25, 0.323], ["P", "8d", 0.25, 0.068, 0], ["O", "16f", 0.0402, 0.1292, 0.769], ["O", "16f", 0.0737, 0.1481, 0.0066], ["O", "16f", 0.2127, 0.2269, 0.3795], ["O", "16f", 0.2405, 0.0083, 0.5683]], "relaxed_in": "r²SCAN", "starting_structure": "a calculated one from the Materials Project"}, "ground_state": {"method": "r²SCAN", "program": "our DFT code", "energy_above_hull_meV_per_atom": 23, "magnetic_order_without_4f_moments": "none"}, "run_times": {"this_property": ["Our DFT code, r²SCAN single point with Bader charges (52 atoms, 72 k-points): 45 s on 16 vCPUs (AMD EPYC)."]}}